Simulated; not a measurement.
{"material": "amorphous Sb₄₁Se₅₉", "family": "selector and phase-change alloys", "design": {"base": "Se", "second": "Sb", "second_percent": 41, "third": null, "third_percent": 0, "fourth": null, "fourth_percent": 0}, "nominal_atomic_percent": {"Sb": 41.0, "Se": 59.0}, "method": "One cell of this glass, which learned potentials quenched from the melt and DFT then relaxed. One cell's values scatter about the glass's. The melts were cooled under a load, which was chosen to bring six trial glasses near their measured densities. So fast a quench leaves more disorder than a real glass has, and the composition may really crystallise or unmix. VASP then calculated the cells in r²SCAN+rVV10 at one k-point, without spin. A cell counts as relaxed if no force is over 0.15 eV/Å. A learned potential proposes how the ions follow a strain or a field, and directions in which it slides are pinned. That can leave one cell's modulus a fifth too high. The moduli are Voigt's averages, an upper bound. Neighbours are counted within 0.4 Å of the sum of their covalent radii but not across four-membered rings, and their means are over the atoms. The mean bond length averages each kind of bond's median. The formation energy is from the elements' crystals and molecules, whose runs had their own cutoff and k-meshes, with no correction. The electrons' responses are plain r²SCAN's. The spectrum is of independent electrons on a finer mesh, with the empty bands raised by HSE06's shift. Tauc's line is fitted where α is 100,000 to 400,000 per cm. The index is at 1550 nm, from that spectrum alone. The index leaves out the defects' absorption, below the Tauc gap or under 0.25 eV in r²SCAN. A nearly gapless cell's index can be a fifth from the others'.", "check_against_measurements": {"summary": "Against measurements on chalcogenide films and glasses, this method's mean error, and its root-mean-square error in a change, were: density 3% low and 4% (32 cases, and 1 with no value); Young's modulus 14% low and 20% (32 cases); index 7% high and 11% (18 cases); dielectric constant κ 4% high and 24% (8 cases, and 2 with no value); Tauc gap 22% low and 29% (27 cases). Over amorphous materials of all sorts, they were 1% high and 2% for 50 bond lengths, and 1% high and 13% for 53 coordination numbers. Between like materials the Tauc gap did no better than predicting no change. There were too few cases to judge dielectric constant κ. No formation energy or thermal conductivity was compared.", "properties": {"density": {"bar": "met", "least_change_taken_as_resolved": "10%"}, "Young's modulus": {"bar": "missed, with an error in a change of 20%, against a bar of 13% and 44% for predicting no change", "least_change_taken_as_resolved": "22%"}, "refractive index": {"bar": "missed, with an error in a change of 11%, against a bar of 3.5% and 22% for predicting no change", "least_change_taken_as_resolved": "13%"}, "mean bond length": {"bar": "missed, with an error in a change of 2.7% among films, against a bar of 2% and 22% for predicting no change", "least_change_taken_as_resolved": "4%"}, "mean coordination number": {"bar": "missed, with an error in a change of 13% (15% among films), against a bar of 10% and 69% for predicting no change", "least_change_taken_as_resolved": "17%"}}, "failed": {"Tauc gap, between like materials": "an error in a change of 29%, against a bar of 9% and 24% for predicting no change"}}, "atoms_in_the_cell": {"Sb": 40, "Se": 58}, "density_g_per_cm3": 5.277, "youngs_modulus_gpa": 20.886, "mean_coordination": 2.592, "mean_bond_length_angstrom": 2.66, "formation_energy_ev_per_atom": -0.194, "bulk_modulus_gpa": 16.894, "shear_modulus_gpa": 8.07, "failures": [], "structure_from_the_learned_potential": {"cubic_cell_side_angstrom": 14.255, "positions_angstrom": {"Sb": [[3.671, 10.69, 9.424], [10.926, 11.314, 5.43], [11.353, 5.117, 4.832], [8.938, 11.871, 1.945], [12.13, 1.72, 7.008], [7.263, 3.475, 1.382], [7.731, 2.916, 11.35], [1.583, 0.452, 7.002], [8.702, 0.283, 5.768], [0.772, 7.943, 1.474], [6.466, 10.112, 11.757], [0.016, 3.654, 2.059], [13.551, 12.489, 10.434], [0.131, 6.867, 11.128], [4.4, 1.961, 9.485], [5.119, 12.734, 6.608], [11.161, 7.58, 9.225], [2.496, 11.305, 3.974], [0.172, 11.673, 0.342], [3.948, 10.107, 0.471], [10.19, 13.687, 9.53], [6.163, 4.515, 6.038], [10.872, 13.373, 13.465], [4.846, 8.217, 5.592], [5.742, 1.518, 4.304], [8.689, 7.415, 5.202], [14.145, 9.627, 7.691], [11.638, 8.967, 2.465], [0.392, 3.947, 8.863], [13.732, 13.487, 4.204], [3.613, 2.961, 13.35], [7.329, 13.781, 10.217], [1.476, 5.338, 5.497], [6.843, 7.171, 8.781], [7.19, 8.076, 1.357], [3.763, 5.585, 2.404], [14.156, 1.242, 12.946], [6.295, 14.06, 0.085], [10.554, 3.732, 1.385], [7.837, 6.526, 11.877]], "Se": [[1.637, 5.513, 0.628], [4.306, 11.407, 12.431], [13.37, 4.482, 11.024], [2.824, 3.713, 3.967], [12.008, 11.373, 12.164], [4.808, 0.808, 12.439], [6.965, 10.595, 0.697], [8.927, 8.543, 10.255], [11.816, 2.562, 3.264], [6.195, 3.918, 9.462], [6.185, 6.122, 3.99], [9.055, 7.166, 14.032], [13.515, 12.601, 6.607], [12.106, 7.929, 11.617], [8.733, 10.393, 4.043], [13.908, 1.389, 8.982], [6.608, 11.339, 9.383], [3.134, 9.947, 6.951], [1.165, 13.283, 12.12], [12.717, 4.062, 0.002], [9.804, 1.753, 8.441], [2.576, 7.335, 4.158], [6.346, 4.297, 13.094], [12.42, 4.265, 7.413], [2.352, 12.546, 1.553], [7.312, 9.012, 6.922], [12.69, 7.587, 0.538], [1.603, 9.271, 13.61], [12.986, 14.217, 0.687], [9.135, 12.268, 7.084], [5.086, 7.664, 14.145], [8.543, 5.339, 6.838], [4.98, 8.282, 10.336], [3.523, 13.293, 8.702], [11.682, 10.054, 8.48], [10.107, 5.996, 2.669], [9.588, 4.744, 11.171], [3.329, 13.719, 4.886], [10.585, 10.4, 0.604], [1.725, 1.649, 0.5], [11.233, 7.619, 5.873], [13.711, 5.876, 3.794], [6.481, 0.7, 7.199], [13.769, 10.504, 2.811], [0.173, 1.703, 5.039], [0.057, 7.08, 8.475], [4.99, 2.206, 1.74], [4.532, 6.171, 7.427], [7.859, 12.731, 12.555], [2.462, 3.006, 10.953], [3.157, 2.614, 7.245], [7.979, 2.795, 4.106], [0.816, 10.317, 10.063], [11.096, 13.457, 3.86], [8.36, 1.383, 0.283], [11.087, 0.939, 11.679], [6.902, 13.438, 4.017], [4.777, 10.287, 3.542]]}}, "structure_relaxed_by_dft": {"cubic_cell_side_angstrom": 14.38, "positions_angstrom": {"Sb": [[3.827, 10.989, 9.687], [11.21, 11.521, 5.593], [11.516, 5.136, 4.873], [9.414, 11.956, 1.92], [12.368, 1.637, 7.075], [6.524, 3.977, 1.311], [7.646, 2.853, 11.754], [1.744, 0.511, 7.073], [8.772, 0.369, 5.721], [1.131, 7.76, 1.28], [6.434, 9.854, 12.084], [14.342, 3.578, 2.109], [13.508, 12.586, 10.523], [0.247, 6.879, 11.261], [4.343, 2.236, 9.636], [5.149, 12.749, 6.666], [11.441, 7.592, 9.442], [2.56, 11.399, 3.991], [14.004, 11.519, 0.593], [3.766, 10.103, 0.501], [10.166, 13.796, 9.408], [6.174, 4.566, 5.849], [10.41, 13.554, 13.301], [4.652, 8.352, 5.734], [5.792, 1.418, 4.282], [8.724, 7.509, 5.305], [14.317, 9.708, 7.826], [11.867, 8.845, 2.573], [0.371, 3.939, 8.981], [13.994, 13.627, 4.308], [3.493, 2.8, 13.477], [7.304, 13.824, 10.174], [1.585, 5.484, 5.495], [6.768, 7.11, 8.767], [7.458, 8.221, 1.295], [4.048, 5.761, 2.104], [14.072, 0.916, 13.293], [6.344, 0.024, 0.148], [10.604, 3.747, 1.344], [8.077, 6.618, 11.948]], "Se": [[1.793, 5.332, 0.477], [4.576, 11.558, 12.864], [13.311, 4.646, 10.997], [3.151, 4.078, 3.888], [11.613, 11.563, 12.014], [4.789, 0.729, 12.489], [7.364, 10.773, 0.766], [9.153, 8.492, 10.408], [11.95, 2.522, 3.167], [6.316, 3.947, 9.601], [6.15, 6.465, 4.068], [9.301, 7.179, 14.159], [13.748, 12.809, 6.742], [12.45, 8.144, 11.763], [9.267, 10.426, 3.989], [14.096, 1.396, 9.106], [6.586, 11.37, 9.485], [3.278, 10.333, 7.237], [0.941, 13.213, 12.304], [12.838, 4.071, 0.031], [9.906, 1.765, 8.307], [2.178, 7.852, 4.779], [6.026, 4.445, 13.131], [12.602, 4.207, 7.427], [2.222, 12.307, 1.484], [7.412, 9.047, 7.042], [13.067, 7.601, 0.577], [1.829, 9.048, 13.484], [12.936, 13.956, 0.905], [9.157, 12.433, 6.993], [5.525, 7.936, 13.957], [8.463, 5.403, 6.896], [4.915, 8.431, 10.408], [3.769, 13.588, 8.774], [11.77, 10.037, 8.5], [10.228, 5.986, 2.724], [9.612, 4.581, 11.499], [3.379, 13.836, 4.928], [11.13, 10.432, 0.612], [1.624, 1.423, 0.522], [11.337, 7.555, 5.984], [13.89, 5.846, 3.785], [6.558, 0.713, 7.122], [13.816, 10.549, 3.106], [0.293, 1.725, 5.057], [0.275, 7.213, 8.613], [4.905, 1.908, 1.668], [4.527, 6.276, 7.557], [7.914, 12.829, 12.52], [2.457, 3.394, 11.112], [3.179, 2.757, 7.297], [7.846, 3.009, 4.125], [0.713, 10.529, 10.186], [11.365, 13.63, 4.019], [8.273, 1.71, 0.182], [10.802, 1.008, 11.582], [7.115, 13.603, 3.861], [4.881, 10.497, 3.681]]}}, "run_times": ["melt and quench on a learned NEP in LAMMPS, and an anneal on PET-MAD-S 1.6, 6 runs (98 to 102 atoms): 839 to 1,061 s each on 4 vCPUs (AMD EPYC).", "r²SCAN+rVV10 relaxation in VASP, 5 runs (98 to 102 atoms): 662 to 2,339 s each on 16 vCPUs (AMD EPYC).", "r²SCAN response to a field in VASP, 3 runs (98 to 102 atoms): 896 to 1,610 s each on 16 vCPUs (AMD EPYC, Intel Xeon).", "r²SCAN+rVV10 force constants in VASP, 3 runs (98 to 102 atoms): 415 to 604 s each on 16 vCPUs (AMD EPYC).", "r²SCAN+rVV10 elastic constants in VASP, 4 runs (98 to 102 atoms): 655 to 1,092 s each on 16 vCPUs (AMD EPYC, Intel Xeon).", "HSE06 levels in VASP, 3 runs (98 to 102 atoms): 147 to 196 s each on 16 vCPUs (AMD EPYC, Intel Xeon).", "r²SCAN optical spectrum in VASP, 3 runs (98 to 102 atoms): 347 to 614 s each on 16 vCPUs (AMD EPYC, Intel Xeon).", "r²SCAN+rVV10 elastic constants in VASP, with no result: 1,544 s on 16 vCPUs (AMD EPYC)."]}